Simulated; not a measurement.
{"formula": "TlInTe2", "space_group": "I4/mcm", "property": "lattice thermal conductivity", "of": {"temperature_K": 300}, "method": {"name": "the phonons' Boltzmann equation with three-phonon, four-phonon and isotope scattering, and wave-like tunnelling between branches, on forces from r²SCAN+rVV10", "program": "The DFT code, phono3py 4.13 and FourPhonon 1.3, with our own scripts for the force constants", "known_error": "In our test of r²SCAN near 300 K on 7 crystals with such strongly damped phonons, it was typically a factor of 1.4 from the measured value, and mostly too low."}, "notes": ["The conductivity is a mean over directions, for the perfect lattice as it is at 0 K, whether or not that survives to this temperature.", "The force constants were fitted to the forces in 90 randomly displaced supercells, with Born charges found by perturbation theory with r²SCAN.", "The strongest bonds set the cubic forces' share, which says little of a loosely held atom.", "The carriers' medians are weighted by the heat that each mode carries, and that of the free path needn't be the product of the other two. These medians follow whichever modes still carry the heat, so more scattering can raise them.", "The carriers' speed along a direction is only its part that way, and the figures that name no direction are of the mean.", "Branches are counted from the lowest at each wavevector.", "The phonons' mesh has 1,458 wavevectors, and a listed mode's share of the heat is that of all its equivalent wavevectors together. The modes nearest Γ also stand for the longer waves that the mesh misses, so their shares, and those of the lowest frequencies, depend on the mesh. The four-phonon rates are sampled at random, so the lifetime and share of a mode that is scattered mostly that way can be far off.", "Tunnelling between branches is in the conductivity, and is left out of the shares of the heat and of the medians.", "Wavevectors q are in the reciprocal axes of the conventional cell.", "The vibrations are calculated without spin–orbit coupling, which can shift them with such heavy atoms.", "The remaining notes are on the crystal's structure and ground state.", "Without spin–orbit coupling, a narrow gap in r²SCAN+rVV10 of a compound of Sb, Te, Hg or Tl can be too wide as well as too narrow."], "caution": "Some of these results are doubtful; see the notes after them.", "values": {"conductivity_W_per_m_K": 0.53, "conductivity_by_axis_W_per_m_K": {"a": 0.3, "b": 0.3, "c": 0.99}, "isotopically_pure_conductivity_W_per_m_K": 0.54, "conductivity_in_100_nm_grains_W_per_m_K": 0.47, "conductivity_by_axis_within_one_100_nm_grain_W_per_m_K": {"a": 0.25, "b": 0.25, "c": 0.91}, "frequency_below_which_heat_is_carried_in_100_nm_grains_cm-1": {"50%": 46, "90%": 160}, "percent_of_heat_by_the_lowest_three_branches_in_100_nm_grains": 35, "lattice_thermal_diffusivity_mm2_per_s": 0.43, "isochoric_heat_capacity_MJ_per_m3_K": 1.24, "heat_carriers": {"median_free_path_nm": 3.8, "median_speed_km_per_s": 1.2, "median_lifetime_ps": 3.3, "percent_of_heat_capacity_that_carries_half_the_heat": 4.2}, "heat_carriers_along_the_best_direction": {"median_speed_km_per_s": 1.1, "median_lifetime_ps": 3.0, "percent_of_heat_capacity_that_carries_half_the_heat": 4.5}, "heat_carriers_along_the_worst_direction": {"median_speed_km_per_s": 0.87, "median_lifetime_ps": 8.1, "percent_of_heat_capacity_that_carries_half_the_heat": 0.3}, "frequency_below_which_heat_is_carried_cm-1": {"50%": 40, "90%": 155}, "percent_of_heat_by_frequency_cm-1": {"0 to 20": 31, "20 to 40": 19, "40 to 60": 12, "60 to 80": 9, "80 to 100": 6, "100 to 120": 3, "120 to 140": 2, "140 to 160": 9, "160 to 180": 7, "over 180": 2}, "percent_of_heat_by_branch": {"1": 12, "2": 16, "3": 14, "4": 1, "5": 4, "6": 3, "7 to 24": 49}, "modes_that_carry_the_most_heat": [{"branch": 3, "at": "q = (1/9, 0, 0)", "equivalent_wavevectors": 4, "frequency_cm-1": 10, "speed_km_per_s": 2.3, "lifetime_ps": 38, "percent_of_heat": 3.3}, {"branch": 2, "at": "q = (1/9, 0, 1/9)", "equivalent_wavevectors": 8, "frequency_cm-1": 10, "speed_km_per_s": 1.4, "lifetime_ps": 44, "percent_of_heat": 2.7}, {"branch": 3, "at": "q = (1/9, 0, 1/9)", "equivalent_wavevectors": 8, "frequency_cm-1": 18, "speed_km_per_s": 2.5, "lifetime_ps": 14, "percent_of_heat": 2.7}, {"branch": 3, "at": "q = (0, 0, 1/9)", "equivalent_wavevectors": 2, "frequency_cm-1": 15, "speed_km_per_s": 2.9, "lifetime_ps": 27, "percent_of_heat": 2.2}, {"branch": 2, "at": "q = (1/9, 0, 0)", "equivalent_wavevectors": 4, "frequency_cm-1": 6, "speed_km_per_s": 1.4, "lifetime_ps": 71, "percent_of_heat": 2.1}, {"branch": 1, "at": "q = (1/9, 0, 0)", "equivalent_wavevectors": 4, "frequency_cm-1": 6, "speed_km_per_s": 1.3, "lifetime_ps": 64, "percent_of_heat": 1.8}, {"branch": 3, "at": "q = (1/9, 1/9, 0)", "equivalent_wavevectors": 4, "frequency_cm-1": 15, "speed_km_per_s": 2.4, "lifetime_ps": 22, "percent_of_heat": 1.7}, {"branch": 1, "at": "q = (1/9, 0, 1/9)", "equivalent_wavevectors": 8, "frequency_cm-1": 9, "speed_km_per_s": 1.3, "lifetime_ps": 29, "percent_of_heat": 1.6}], "heat_capacity_weighted_anharmonic_linewidth_percent_of_frequency": 6.1, "that_linewidth_without_four_phonon_scattering_percent": 4.0, "cubic_forces_at_classical_thermal_displacements_percent_of_harmonic": 22, "four_phonon_percent_of_heat_carrying_phonons_scattering": 30, "tunnelling_percent_of_conductivity": 11}, "measured": ["The measured thermal conductivity of the lattice is about 0.5 W/(m K), near room temperature (Jana et al., Journal of the American Chemical Society, 2017).", "Defects scatter too, so a real sample's value tends to lie below a perfect crystal's.", "Measured: thermal conductivity 0.46 W/(m K) (303 K, lattice part).", "Measured: thermal conductivity 0.5 W/(m K) (TlSe type)."], "structure": {"cell": {"a": 8.524, "c": 7.22}, "sites": [["Tl", "4a", 0, 0, 0.25], ["In", "4b", 0, 0.5, 0.25], ["Te", "8h", 0.1803, 0.6803, 0]], "relaxed_in": "r²SCAN+rVV10", "starting_structure": "a measured one from the Crystallography Open Database"}, "ground_state": {"method": "r²SCAN+rVV10", "program": "dft", "energy_above_hull_meV_per_atom": 0, "magnetic_order": "none"}, "notes_on_the_results": {"notes": ["The conductivity would be 45% higher without four-phonon scattering, and unchanged in the relaxation-time approximation.", "Our own correction for the longest sound waves, which phono3py's mesh samples poorly, gives 8% of the conductivity.", "The grains' walls are taken to scatter every phonon. The conductivity in grains includes 0.06 W/(m K) of tunnelling, which was calculated again with the walls' scattering added to the modes' widths. The values by axis within one grain include tunnelling.", "Tunnelling isn't calculated again for the mean values without four-phonon scattering and with one isotope of each element, but is held at 0.06 W/(m K).", "By the fitted force constants, the lowest optical mode at Γ is 23 cm⁻¹, moving the atoms mostly along c, with 64% of its kinetic energy on Tl, 24% on Te and 11% on In; and the lowest mode of the waves that double the cell, at q = (1/2, 1/2, 0), is 17 cm⁻¹, moving the atoms mostly along c, with 98% of its kinetic energy on Tl. Under 40 cm⁻¹ the fit can be off by tens of cm⁻¹, and can hide a weak instability. A mode can be low because its atoms are heavy, so these shares needn't show which atom is held most loosely.", "At 300 K its phonons are strongly damped. Heat then also shifts their frequencies, which is left out, and can change the value by a third or more.", "A separate calculation of its harmonic spectrum, by frozen waves, found no imaginary mode at its own wavevectors."]}, "run_times": {"this_property": ["Drawing of randomly displaced supercells: 1 s on 4 vCPUs (AMD EPYC).", "r²SCAN+rVV10 single point, 39 runs: from 13 s (32 atoms, 6 k-points) to 1.8 min (32 atoms, 2×2×2 k-mesh) on 4 vCPUs, summing to 24 min.", "r²SCAN+rVV10 single point, 55 runs: from 6 s (32 atoms, 6 k-points) to 21 s (40 atoms, 2×2×2 k-mesh) on 16 vCPUs, summing to 11 min.", "r²SCAN DFPT permittivity and Born charges with their ground state (8 atoms, 5×5×5 k-mesh, further k-points of its own for the field's response): 53 s on 4 vCPUs (AMD EPYC 9R45).", "phono3py and FourPhonon, phonon Boltzmann transport with three-phonon scattering and randomly sampled four-phonon processes, after a fit of force constants to given forces (8 atoms, 1,458 three-phonon q-points): 2.9 min on 16 vCPUs (AMD EPYC).", "Together these used 5.3 vCPU-hours."]}}